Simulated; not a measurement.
{"title": "GaCH₃(g) + H* → GaH(CH₃)*, at a surface Si atom on H-covered Si(001)-2×1", "sort": "insertion in a surface bond", "process": "epitaxy on Si from the vapour, or its doping, pretreatment or contamination", "equation": "GaCH₃(g) + H* → GaH(CH₃)*", "surface": "H-covered Si(001)-2×1: rows of dimers, eight to a cell. Each dangling bond bears H. The site is a surface Si atom. In the equation, * marks a group on the surface.", "molecules": ["monomethylgallium"], "series": [{"series": "insertion in a surface bond, as the reaction changes (crystal: Si; face: (001)-2×1; cover of the other sites: H; at a surface Si atom)", "what_changes": "the reaction", "here": "GaCH₃(g) + H* → GaH(CH₃)*"}, {"series": "insertion in a surface bond, as the crystal changes (reaction: GaCH₃(g) + H* → GaH(CH₃)*; face: (001)-2×1; cover of the other sites: H)", "what_changes": "the crystal", "here": "Si, at a surface Si atom"}, {"series": "insertion in a surface bond, as the face changes (reaction: GaCH₃(g) + H* → GaH(CH₃)*; crystal: Si; cover of the other sites: H; at a surface Si atom)", "what_changes": "the face", "here": "(001)-2×1"}, {"series": "insertion in a surface bond, as the site's atoms change (reaction: GaCH₃(g) + H* → GaH(CH₃)*; crystal: Si; face: (001)-2×1; cover of the other sites: H)", "what_changes": "the site's atoms", "here": "at a surface Si atom"}], "method": {"slab": "The slab has 7 atomic layers, and was built at the bulk's r²SCAN+rVV10 lattice constants. Its lowest two layers are held, as is the underside's ending of H. The top's reconstruction and cover were chosen, and weren't tested against others. For this record DFT relaxed all but the 64 held atoms of the slab's 160 (Si₁₁₂H₄₈), in a periodic cell of 15.37 by 15.37 Å at 90° (2.36 nm²) that is 27.5 Å high. Any DFT that went into making the slab beforehand, as for its lattice constants, was done in our DFT code, another plane-wave PAW code.", "dft": "Plane-wave PAW DFT in VASP 6.6.1, with a cutoff of 500 eV, the single k-point (0.25, 0.25), Gaussian smearing of 0.02 eV and a dipole correction. Each gas is one molecule in a box, at the same cutoff. The PAW datasets are VASP's C_GW_new, Ga_d, H_GW and Si, whose projectors are applied in real space on slabs. Structures were converged on r²SCAN+rVV10's own forces, to 0.03 eV/Å unless a doubt says otherwise, by our optimiser, in which a learned potential only chooses the next point. Each energy is then a single point from a fresh start, with its total moment held at a whole number. Where a closed shell on a slab had orbitals that polarise easily, or a narrow gap, a start with opposed moments was tried too, and a triplet if that won, if the gap was narrow or, in r²SCAN+rVV10, if one atom had filled and empty levels close together. A molecule with a small gap was tried at other total moments. Other methods began from r²SCAN+rVV10's moments, and on a slab kept an open shell's total. The lowest state is given, and that search can miss a lower one. The values in HSE06-D3(BJ), rev-vdW-DF2 and RPBE are such single points on r²SCAN+rVV10's structures, and not those methods' own minima or saddles. RPBE has no dispersion term, so can put a state that dispersion binds, as it does a large adsorbed molecule, far too high. Short launches in RPBE start each run, seed its spins, and print the charges of r²SCAN+rVV10's orbitals, which they then hold still. Their energies and forces, of which VASP can warn, aren't used.", "search": "Paths were searched with the potential PET-MAD (PET-MAD-S 1.6, learned from r²SCAN without spin), with D3(BJ) added. From 1 choice of reacting atoms it relaxed 112 poses with the bonds half made, tried to climb from 18 of them to saddles, and drove the bonds from 10 other starts, and found 12 paths, repeats included. 4 of the lowest paths were then tried in DFT. The record gives one that runs downhill from the gas if there is one, and otherwise the lowest, preferring those without side reactions. Each saddle has a negative curvature in DFT, and was followed down on both sides. A lower path, or another reaction altogether, may exist. Any barrier between the gas and the path's start wasn't searched for in DFT.", "clusters": "A value “on a cluster” is the slab's in HSE06-D3(BJ), plus the named method's less HSE06-D3(BJ)'s on CH33GaSi19, which is cut from each structure around the reacting atoms, with H on its 22 cut bonds. A gas is its own cluster. Those runs are PySCF's, all-electron and scalar-relativistic (X2C), with density fitting and no counterpoise correction. The functionals are in x2c-TZVPPall with added diffuse functions, and the VV10 and rVV10 terms are evaluated on densities that were converged without them. Whatever the cluster leaves out, such as most of a molecule's binding by dispersion, stays the hybrid's. As a test of the cut, the change from r²SCAN+rVV10 to HSE06-D3(BJ) in the barrier differs by 0.02 eV between cluster and slab, or 3% of that value. In six other cases, ωB97M-V's values on a cluster lay a mean 0.07 eV (6%) from its values on the whole slab in our DFT code, mostly binding more, and 0.19 eV (25%) for one adsorption.", "zero_point_terms": "They are harmonic, from the vibrations of 11 atoms at and around the reacting bonds, with all the others held. Each is for r²SCAN+rVV10's own states, and needn't suit a method whose value is between others. DFT's are from central differences of 0.03 Å, which soften the turning of an X–H, so that a free H₂'s or HF's reads up to about 200i cm⁻¹. "}, "known_errors": ["This sort of step hasn't been checked against measurements. Where 17 of our saddles' energies from the gas were set against experiments, mostly for small molecules on silicon and metals, r²SCAN+rVV10 was off by 0.38 eV on average (70% of their mean size), and too low in 16. On the same structures the error was 0.30 eV (55%) in rev-vdW-DF2, 0.28 eV (51%) in RPBE. These checks, and any counts of repeated searches, are from calculations in our DFT code, another code. On our DFT code's structures for 81 cases, VASP's barriers and energies differed from that code's by a mean 0.016 eV in r²SCAN+rVV10 (1.4% of their mean size), by 0.009 eV or less in HSE06-D3(BJ) and RPBE (under 1%), and by 0.031 eV in rev-vdW-DF2 (3%). In the 38 quickest of 64 cases that were repeated whole, r²SCAN+rVV10's values differed by a median 0.013 eV (1%). But three of those searches ended with another path or site, and had values up to fourfold, or 1.5 eV, apart.", "In 94 random steps of this kind, a second search with two to four times the tries found a path more than 0.1 eV lower, or one with no barrier, in 6, where barriers averaged 1.0 eV. Six slower ones hadn't ended, and neither search can find a mechanism that wasn't among its routes.", "In our DFT code, a finer k-mesh moved barriers and reaction energies by under 0.01 eV on average (under 1%), and by 0.17 eV at most.", "Energies are electronic ones, extrapolated to no smearing, with no zero-point, thermal or entropy terms and no spin–orbit coupling. They hold for this slab and coverage, and the slab's size wasn't varied for this case."], "reacting_bonds": {"site_and_mechanism": "the Ga atom enters the Si–H bond", "bonds_to_form": ["Ga161–Si11", "Ga161–H159"], "bonds_to_break": ["Si11–H159"]}, "outcome": "One saddle was found on the path.", "values": [{"quantity": "barrier", "definition": "The energy of the saddle less that of the adsorbed complex. The path itself starts 0.20 eV above the latter, and no barrier between those two was calculated.", "eV": {"r²SCAN+rVV10": 0.74, "HSE06-D3(BJ)": 0.9, "rev-vdW-DF2": 0.79, "RPBE": 0.8, "ωB97M-V on a cluster": 0.93}, "agreement": "The slab's 3 methods with dispersion span 0.16 eV, or 22% of r²SCAN+rVV10's value.", "zero_point_term_to_add_eV": {"r²SCAN+rVV10": -0.01}}, {"quantity": "saddle's energy from the gas", "definition": "The energy of the saddle less that of the reactants apart. It's negative where the saddle lies below the gas's level.", "eV": {"r²SCAN+rVV10": 0.06, "HSE06-D3(BJ)": 0.09, "rev-vdW-DF2": 0.18, "RPBE": 0.76, "ωB97M-V on a cluster": 0.44}, "agreement": "The slab's 3 methods with dispersion agree on the sign, and span 0.12 eV. RPBE, without dispersion, has the same sign as r²SCAN+rVV10.", "zero_point_term_to_add_eV": {"r²SCAN+rVV10": 0.02}}, {"quantity": "reverse barrier", "definition": "The energy of the saddle less that of the path's end.", "eV": {"r²SCAN+rVV10": 1.38, "HSE06-D3(BJ)": 1.44, "rev-vdW-DF2": 1.26, "RPBE": 1.46, "ωB97M-V on a cluster": 1.54}, "agreement": "The slab's 3 methods with dispersion span 0.18 eV, or 13% of r²SCAN+rVV10's value.", "zero_point_term_to_add_eV": {"r²SCAN+rVV10": -0.02}}, {"quantity": "adsorption energy", "definition": "The energy of the adsorbed complex less that of the reactants apart. It's negative where the gas binds, before it reacts. Only places near the reacting sites were searched.", "eV": {"r²SCAN+rVV10": -0.68, "HSE06-D3(BJ)": -0.81, "rev-vdW-DF2": -0.6, "RPBE": -0.04, "ωB97M-V on a cluster": -0.48}, "agreement": "The slab's 3 methods with dispersion agree on the sign, and span 0.21 eV, or 31% of r²SCAN+rVV10's value. RPBE, without dispersion, has the same sign as r²SCAN+rVV10.", "zero_point_term_to_add_eV": {"r²SCAN+rVV10": 0.04}}, {"quantity": "reaction energy", "definition": "The energy of the path's end less that of the reactants apart. It's negative where the step releases energy. The product is the minimum in which this path ends, and may not be the lowest.", "eV": {"r²SCAN+rVV10": -1.32, "HSE06-D3(BJ)": -1.35, "rev-vdW-DF2": -1.08, "RPBE": -0.7, "ωB97M-V on a cluster": -1.09}, "agreement": "The slab's 3 methods with dispersion agree on the sign, and span 0.27 eV, or 20% of r²SCAN+rVV10's value. RPBE, without dispersion, has the same sign as r²SCAN+rVV10.", "zero_point_term_to_add_eV": {"r²SCAN+rVV10": 0.05}}], "rate_constants": {"about": "log₁₀ of rates in s⁻¹ over one saddle at one site, by harmonic transition-state theory. Each takes its method's energies, and r²SCAN+rVV10's quantum vibrations of the atoms that the zero-point terms cover, with those under 50 cm⁻¹ raised to that. The spread is that of the methods with dispersion. It isn't the whole error, since tunnelling, other paths, anharmonic motion and the other atoms' entropy are left out. None is given where a barrier is too low for the theory, or from a molecule that the method binds by under 3kT. They haven't been checked against measurements, and aren't rates of growth or etching.", "tables": [{"of": "From the gas over the saddle. It's for a free site and an ideal gas at 1 Torr, and holds while adsorbed molecules mostly desorb again. None is given where they would mostly fill the site.", "rates": [{"celsius": 400, "log10_per_second": {"r²SCAN+rVV10": 1.2, "HSE06-D3(BJ)": 1.0, "rev-vdW-DF2": 0.2, "RPBE": -4.1, "ωB97M-V on a cluster": -1.7}, "spread_in_decades": 2.9}, {"celsius": 600, "log10_per_second": {"r²SCAN+rVV10": 1.5, "HSE06-D3(BJ)": 1.3, "rev-vdW-DF2": 0.8, "RPBE": -2.6, "ωB97M-V on a cluster": -0.7}, "spread_in_decades": 2.2}, {"celsius": 800, "log10_per_second": {"r²SCAN+rVV10": 1.7, "HSE06-D3(BJ)": 1.6, "rev-vdW-DF2": 1.1, "RPBE": -1.6, "ωB97M-V on a cluster": -0.1}, "spread_in_decades": 1.8}, {"celsius": 1000, "log10_per_second": {"r²SCAN+rVV10": 1.9, "HSE06-D3(BJ)": 1.8, "rev-vdW-DF2": 1.4, "RPBE": -0.9, "ωB97M-V on a cluster": 0.4}, "spread_in_decades": 1.5}]}, {"of": "From the adsorbed complex over the saddle. The molecule can desorb instead, so this doesn't rank gases by how readily they react.", "rates": [{"celsius": 400, "log10_per_second": {"r²SCAN+rVV10": 6.3, "HSE06-D3(BJ)": 5.1, "rev-vdW-DF2": 5.9, "RPBE": null, "ωB97M-V on a cluster": 4.9}, "spread_in_decades": 1.4}, {"celsius": 600, "log10_per_second": {"r²SCAN+rVV10": 7.5, "HSE06-D3(BJ)": 6.6, "rev-vdW-DF2": 7.2, "RPBE": null, "ωB97M-V on a cluster": 6.4}, "spread_in_decades": 1.1}, {"celsius": 800, "log10_per_second": {"r²SCAN+rVV10": 8.3, "HSE06-D3(BJ)": 7.5, "rev-vdW-DF2": 8.0, "RPBE": null, "ωB97M-V on a cluster": 7.4}, "spread_in_decades": 0.9}, {"celsius": 1000, "log10_per_second": {"r²SCAN+rVV10": 8.8, "HSE06-D3(BJ)": 8.2, "rev-vdW-DF2": 8.6, "RPBE": null, "ωB97M-V on a cluster": 8.0}, "spread_in_decades": 0.8}]}, {"of": "Backwards from the path's end over the saddle.", "rates": [{"celsius": 400, "log10_per_second": {"r²SCAN+rVV10": 1.8, "HSE06-D3(BJ)": 1.3, "rev-vdW-DF2": 2.6, "RPBE": 1.2, "ωB97M-V on a cluster": 0.6}, "spread_in_decades": 2.0}, {"celsius": 600, "log10_per_second": {"r²SCAN+rVV10": 4.1, "HSE06-D3(BJ)": 3.7, "rev-vdW-DF2": 4.8, "RPBE": 3.6, "ωB97M-V on a cluster": 3.2}, "spread_in_decades": 1.6}, {"celsius": 800, "log10_per_second": {"r²SCAN+rVV10": 5.6, "HSE06-D3(BJ)": 5.2, "rev-vdW-DF2": 6.1, "RPBE": 5.2, "ωB97M-V on a cluster": 4.8}, "spread_in_decades": 1.3}, {"celsius": 1000, "log10_per_second": {"r²SCAN+rVV10": 6.6, "HSE06-D3(BJ)": 6.3, "rev-vdW-DF2": 7.0, "RPBE": 6.2, "ωB97M-V on a cluster": 5.9}, "spread_in_decades": 1.1}]}]}, "notes": ["HSE06-D3(BJ)'s exact exchange is on VASP's coarser grid (PRECFOCK = Fast). "], "states": {"about": "All of these are r²SCAN+rVV10's, unless a key names another method. An atom's number is its place in the cell, and a bonded neighbour is any atom within about 1.3 times the sum of the covalent radii, which at a saddle can be a mere contact. Energies count from the surface before the step, with any arriving gas far away. An imaginary wavenumber is from DFT's curvature along a direction that the optimiser's model gave, so its size is roughly a lower limit. Stiff vibrations are the harmonic ones above 1300 cm⁻¹, of the atoms around the reacting bonds alone. A slab's gap and edges are those of the whole thin slab at its k-points, surface states and underside included, so they aren't the material's own. Those points omit Γ, so they can overstate even the slab's gap, and serve only to compare states. Where a molecule has no bound empty level, its LUMO is a state of its box. The dipole is the whole cell's, and is positive where its positive end is on top. Bader's charges are left out where their basins were doubtful, and on a slab with covalent bonds between like atoms, where their signs can mislead. Hirshfeld's are on another scale, and are usually several times smaller. ", "in_order": [{"state": "the surface before the step", "is": "a minimum", "lengths_Å": {"Si11–H159": 1.49}, "stiff_vibrations_per_cm": [2153, 2158], "bonded_neighbours_Å": {"Si11": "H159 1.49, Si27 2.36, Si23 2.36, Si12 2.41", "H159": "Si11 1.49"}, "hirshfeld_charges_e": {"Si11": 0.07, "H159": -0.07}, "gap_eV": {"r²SCAN+rVV10": 1.98, "HSE06-D3(BJ)": 2.41}, "band_edges_from_the_vacuum_eV": {"r²SCAN+rVV10": {"highest_filled": -5.38, "lowest_empty": -3.4}, "HSE06-D3(BJ)": {"highest_filled": -5.63, "lowest_empty": -3.22}}, "dipole_e_Å": 0.21}, {"state": "the arriving gas", "is": "a molecule of GaCH₃", "stiff_vibrations_per_cm": [1416, 1419, 2982, 3070, 3071], "bonded_neighbours_Å": {"Ga161": "C162 2.02"}, "hirshfeld_charges_e": {"Ga161": 0.22}, "homo_lumo_gap_eV": {"r²SCAN+rVV10": 3.08, "HSE06-D3(BJ)": 3.62}}, {"state": "the adsorbed complex", "is": "a minimum off the path, the lowest that was found with the gas whole, which may lie at another site", "energy_eV": -0.68, "lengths_Å": {"Ga161–Si22": 2.94, "Ga161–Si23": 2.94}, "stiff_vibrations_per_cm": [1421, 1422, 2111, 2154, 3008, 3104, 3106], "bonded_neighbours_Å": {"Si22": "Si6 2.36, Si10 2.36, Si38 2.37, Si37 2.40, Ga161 2.94", "Si23": "Si7 2.36, Si11 2.36, Si38 2.37, Si39 2.40, Ga161 2.94", "Ga161": "C162 2.00, Si22 2.94, Si23 2.94"}, "hirshfeld_charges_e": {"Si22": -0.03, "Si23": -0.03, "Ga161": 0.3}, "gap_eV": {"r²SCAN+rVV10": 1.42, "HSE06-D3(BJ)": 1.78}, "dipole_e_Å": 0.33, "other_bonds_since_the_reactants": "Si22–Ga161 and Si23–Ga161 formed"}, {"state": "the path's start", "is": "a minimum", "energy_eV": -0.48, "lengths_Å": {"Ga161–Si11": 2.9, "Ga161–H159": 2.35, "Si11–H159": 1.5}, "other_bonds_since_the_reactants": "Si15–Ga161 formed"}, {"state": "the saddle", "is": "a saddle", "energy_eV": 0.06, "lengths_Å": {"Ga161–Si11": 2.33, "Ga161–H159": 1.85, "Si11–H159": 1.78}, "angles_deg": {"H159–Si11–Ga161": 51, "Si11–H159–Ga161": 80}, "stiff_vibrations_per_cm": [1424, 1431, 2147, 3028, 3122, 3140], "bonded_neighbours_Å": {"Si11": "H159 1.78, Ga161 2.33, Si23 2.36, Si27 2.36, Si12 2.47", "H159": "Si11 1.78, Ga161 1.85", "Ga161": "H159 1.85, C162 1.96, Si11 2.33"}, "hirshfeld_charges_e": {"Si11": 0.01, "H159": -0.11, "Ga161": 0.26}, "gap_eV": {"r²SCAN+rVV10": 1.56, "HSE06-D3(BJ)": 1.94}, "dipole_e_Å": 0.44}, {"state": "the path's end", "is": "a minimum", "energy_eV": -1.32, "lengths_Å": {"Ga161–Si11": 2.39, "Ga161–H159": 1.56, "Si11–H159": 3.45}, "stiff_vibrations_per_cm": [1430, 1436, 1934, 2146, 3017, 3096, 3122], "bonded_neighbours_Å": {"Si11": "Si23 2.35, Si27 2.37, Si12 2.41, Ga161 2.39", "H159": "Ga161 1.56", "Ga161": "H159 1.56, C162 1.96, Si11 2.39"}, "hirshfeld_charges_e": {"Si11": -0.04, "H159": -0.12, "Ga161": 0.33}, "gap_eV": {"r²SCAN+rVV10": 1.97, "HSE06-D3(BJ)": 2.41}, "dipole_e_Å": 0.32}]}, "structures": {"about": "Positions in Å of the reacting groups and the atoms that hold them, with the vacuum along +z. The slab is periodic in its plane, so two bonded atoms may be printed a cell apart. The minima and saddles are r²SCAN+rVV10's.", "the path's start": "Si11 8.43 7.63 14.97; Si12 10.82 7.66 15.00; Si15 8.43 11.57 14.97; Si23 7.80 5.74 13.72; Si27 7.78 9.61 13.82; H159 7.80 7.47 16.32; Ga161 8.42 9.60 17.10; C162 6.53 9.60 17.85; H163 5.78 9.56 17.05; H164 6.38 8.73 18.49; H165 6.35 10.50 18.43", "the saddle": "Si11 8.31 7.70 14.99; Si12 10.78 7.67 14.98; Si15 8.40 11.54 14.96; Si23 7.79 5.75 13.75; Si27 7.79 9.63 13.73; H159 6.65 7.69 15.64; Ga161 7.50 8.70 16.93; C162 5.90 9.34 17.87; H163 5.21 9.79 17.15; H164 5.41 8.50 18.36; H165 6.19 10.08 18.62", "the path's end": "Si11 8.39 7.67 15.00; Si12 10.80 7.69 14.97; Si15 8.40 11.52 14.98; Si23 7.80 5.77 13.75; Si27 7.81 9.59 13.76; H159 6.18 7.27 17.63; Ga161 7.53 7.93 17.21; C162 8.51 9.06 18.48; H163 7.87 9.90 18.79; H164 8.75 8.49 19.37; H165 9.43 9.47 18.05"}, "run_times": ["relaxations with the learned potential PET-MAD and D3(BJ) (160 atoms): 34 s on 8 vCPUs (AMD EPYC).", "search for the step's paths with the learned potential PET-MAD and D3(BJ) (165 atoms): 2,772 s on 16 vCPUs (AMD EPYC).", "single points of a molecule or a capped cluster in HSE06-D3(BJ), ωB97M-V, r²SCAN+rVV10, in a triple-zeta basis, in PySCF (49 atoms): 1,005 s on 32 vCPUs (AMD EPYC).", "single points of a molecule or a capped cluster in HSE06-D3(BJ), ωB97M-V, r²SCAN+rVV10, in a triple-zeta basis, in PySCF (5 atoms): 18 s on 8 vCPUs (AMD EPYC).", "single points of a molecule or a capped cluster in HSE06-D3(BJ), ωB97M-V, r²SCAN+rVV10, in a triple-zeta basis, in PySCF, in which at least one calculation stopped for want of memory, 3 runs (54 atoms): 511 to 536 s each on 32 vCPUs (Intel Xeon).", "single points of a molecule or a capped cluster in HSE06-D3(BJ), ωB97M-V, r²SCAN+rVV10, in a triple-zeta basis, in PySCF, 3 runs (54 atoms): 719 to 1,146 s each on 60 vCPUs (AMD EPYC, Intel Xeon)."]}